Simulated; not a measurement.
{"formula": "Pd6Ag5Te", "space_group": "Immm", "property": "plasma frequency and Fermi velocity", "method": {"name": "r²SCAN", "program": "The DFT code and BoltzTraP2 26.3.1", "known_error": "In our tests on 28 metals, its plasma frequencies missed the measured ones by 13% in the median and were mostly too high, most of all in the magnets Fe and FeSn, at 1.7 and 2.6 times the measured."}, "notes": ["BoltzTraP2 interpolated the bands from 1272 irreducible k-points. The sums over the Fermi surface are at 300 K, without spin–orbit coupling. The plasma frequency is Drude's, unscreened. All electrons are taken to have one mean free path λ, which isn't calculated. Correlations that make electrons heavier are left out."], "values": {"plasma_frequency_eV": 4.03, "rms_fermi_velocity_1e5_m_per_s": 5.93, "resistivity_times_mean_free_path_1e-16_ohm_m2": 19.0, "lowest_plasma_frequency_eV": 3.65, "highest_plasma_frequency_eV": 4.54, "resistivity_times_mean_free_path_along_best_axis_1e-16_ohm_m2": 16.2, "resistivity_times_mean_free_path_along_worst_axis_1e-16_ohm_m2": 21.1}, "structure": {"cell": {"a": 4.324, "b": 7.184, "c": 12.756}, "sites": [["Pd", "4g", 0, 0.2735, 0], ["Pd", "8l", 0, 0.235, 0.3396], ["Ag", "2b", 0, 0.5, 0.5], ["Ag", "4i", 0, 0, 0.1591], ["Ag", "4j", 0.5, 0, 0.3113], ["Te", "2c", 0.5, 0.5, 0]], "relaxed_in": "r²SCAN", "starting_structure": "a calculated one from the Alexandria database"}, "ground_state": {"method": "r²SCAN", "program": "dft", "energy_above_hull_meV_per_atom": 0, "magnetic_order": "none"}, "notes_on_the_results": {"notes": ["The plasma frequency is 4.54 eV along b, 3.84 along c and 3.65 along a, with a root mean square of 4.03. On their own k-mesh, these sums have 0.29 states per eV and atom at the Fermi level.", "The resistivity times λ is 16.2 × 10⁻¹⁶ Ω m² along b, 20.4 along c and 21.1 along a, with a harmonic mean of 19.0."]}, "run_times": {"this_property": ["r²SCAN single point with band energies, 8 runs (12 atoms, 243 k-points): from 13 s (bands at 77 k-points) to 32 s (bands at 320 k-points) on 16 vCPUs (AMD EPYC), summing to 3.2 min.", "BoltzTraP2, band interpolation and Boltzmann transport, 4 runs (12 atoms, 5 bands): from 5 s (77 irreducible k-points) to 13 s (1,272 irreducible k-points) on 4 vCPUs (AMD EPYC), summing to 31 s.", "Together these used 54 vCPU-minutes."]}}